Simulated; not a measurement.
{"property": "core-level binding energies and their shifts (XPS)", "surface": "α-quartz SiO₂(10-10) with 7.6 vicinal silanols per nm²", "species": "AlCl3 (aluminium trichloride), adsorbed whole. Its Al is bonded to 1 O of the surface. It accepts 2 hydrogen bonds.", "structure_from": "r²SCAN+rVV10 in our DFT code relaxed it, after a search with a learned potential. It's the lowest structure found in which the adsorbate stays whole, and its reactions, which may lead lower, weren't searched for. In that functional it lies at -1.79 eV from the clean slab and the free adsorbate.", "series": ["Core levels after adsorption of the methylaluminium chlorides on α-quartz SiO₂(10-10) with 7.6 vicinal silanols per nm², changing the number of Cl", "Core levels after adsorption of compounds of Al on α-quartz SiO₂(10-10) with 7.6 vicinal silanols per nm², changing the ligands", "Core levels after adsorption of AlCl3 on hydroxylated SiO₂, changing its form and face"], "slab": "The slab was cut from the bulk crystal, with six planes of Si. Its lowest layers are held at the bulk's places, and their cut bonds are capped with OH. Its top was annealed with the learned potential PET-MAD-S 1.6, and r²SCAN+rVV10 then chose among several forms. Here its cell has 30 Si, 70 O, 20 H, Al and 3 Cl in all, on 1.31 nm², which makes 0.76 of the added species per nm².", "definition": "A binding energy is the energy that takes one electron out of that atom's core shell, with the other electrons relaxed and the nuclei held, as in the main line of an X-ray photoelectron spectrum (XPS). It counts from the clean face's vacuum level, with the substrate's own lines held where they are on the clean face, as spectra are aligned in practice. A measured spectrum counts from the sample's Fermi level, and so lies several eV lower, so it's the distances between the lines here, the substrate's included, that compare with one. A shift is this line less the other, so that a positive one is a higher binding energy. Its initial-state part is the change in the depth of the shell's Kohn–Sham level without a hole, and its final-state part is the rest, which is negative where the hole is better screened. Satellites, multiplets and vibrations are left out.", "method": "Plane-wave PAW DFT in VASP 6.6.1, in r²SCAN, HSE06 and PBEsol, all on that one structure, with a cutoff of 450 eV, real-space projectors, Gaussian smearing of 0.05 eV, the Γ point, and the Coulomb kernel cut off across the vacuum. The PAW files are Si_GW, O, H, Al_GW and Cl_GW. Each energy is the difference of two self-consistent total energies, with and without the hole (ΔSCF). The hole is spherical and has no spin, and the rest of the core is frozen. The runs have no spin. The electron leaves the slab. Our own classical correction turns the thin slab, with a hole in every cell, into a thick solid with one hole. It treats the hole as a charge in a layered dielectric (after Komsa and Pasquarello, Phys. Rev. Lett. 110, 095505, 2013), whose permittivity is the slab's own answer to a field in r²SCAN. With a hole the bands' fillings are held, with few or no empty bands, so VASP's warnings of too few bands and of their order are expected. The energy is minimised until a step gains under 3 meV, or for at most 16 steps (twice, if those still gain over 30), in PBEsol from the ground state's orbitals, and then in each other functional from the last one's. That aims at the state which grows out of the ground state, though where the hole pulls an empty level down, electrons can drift into it. Charges are Bader's, from critic2, and count the hole's own. They're only a rough guide to a shift, since a hole makes its atom's basin swell, and the border between two atoms of one element moves easily. So a species' gain of Bader electrons overstates what the hole draws from the slab, most of all where its atom is bonded to the surface. A bond here is a distance within about 0.4 Å of the sum of two covalent radii.", "scale": "The calculation gives only differences, so each functional is made to match one measured line of each element, which no shift depends on: Al 2p3/2 at 72.7 eV from the Fermi level in aluminium (as given by Preobrajenski et al., 2021), with HSE06 made to match r²SCAN on AlCl3 gas instead; Cl 2p3/2 at 207.39 eV in HCl gas (as given by Beach, 1985); O 1s at 539.9 eV in H2O gas (as given by Ozaki et al., 2016); Si 2p3/2 at 107.1 eV in SiH4 gas (our estimate from the 107.3 eV that Ozaki et al., 2016 give for Si 2p, which we take for the doublet's centre). ", "known_errors": "Our lab check was on OH, water and small molecules on oxides, half of them on TiO₂. r²SCAN missed 14 measured shifts between two lines of one element in one sample by 0.30 eV on average, or 11% of their mean size (HSE06 by 0.31 eV and PBEsol by 0.29 eV), and by 1.1 at most, and had the right sign in 14 of the 14 of 0.2 eV or more. It missed 4 distances between lines of unlike elements by 0.34 eV on average, or 0.16% (HSE06 by 0.26 eV and PBEsol by 0.53 eV), and by 0.5 at most. That met our own marks. It had no case like this one, with such a species on this sort of substrate, so these values' errors may be larger. The scale of Al is set in a metallic crystal, and carries over to other materials less well. On such scales r²SCAN's binding energies of gases were off from measurements by -0.1 to +0.1 eV for Sn, -1.2 to -0.3 eV for Ti, -1.1 to -0.3 eV for Cr, +0.3 to +0.4 eV for Fe and +0.2 to +0.9 eV for Co (at most 0.3%), and no other element was tested. A distance between such a line and another element's has that error too, and shifts between like compounds should be surer. On the molecules by which we chose the PAW files, r²SCAN's shifts differed on average from those of all-electron PySCF, whose whole core relaxes, by 0.15 eV for Al (6%; 6 molecules; 0.09 eV in the final-state part alone), 0.09 eV for Cl (3%; 7 molecules; 0.03 eV in the final-state part alone), 0.03 eV for O (2%; 8 molecules; 0.05 eV in the final-state part alone) and 0.18 eV for Si (7%; 6 molecules; 0.11 eV in the final-state part alone). In tests on a few insulators and semiconductors, a line moved by 0.03 eV on average and 0.16 at most with the holes twice as far apart, at the same coverage (21 holes, in PBEsol); by 0.03 eV on average and 0.10 at most with a thicker slab (9 holes, in PBEsol); by 0.01 eV on average and 0.08 at most with a finer k-mesh (15 holes, in PBEsol); by 0.03 eV on average and 0.13 at most with a cutoff of 600 eV and exact projectors (9 holes, in r²SCAN). Between our thin slabs of one compound, the distance of the substrate's own lines from each other varies by up to about 0.4 eV (0.7 in SrTiO₃). No shift of a surface species from a free molecule was checked against measurements, and such a one also has the error of the face's vacuum level. The lines are for this coverage, and include the field of the species in the other cells. In three PBEsol tests outside metals, a quarter of the coverage moved a line by 0.14 to 0.37 eV, or 14 to 27% of the species' change to the vacuum level. A line also depends on its structure: bonds 0.02 Å shorter moved one molecule's Hf 4f by 0.22 eV.", "substrate": {"about": "Its own lines are of a hole on one atom near the clean slab's middle, which is only 5 Å under its outermost atoms, moved by their initial-state shifts to the mean of that element's atoms there.", "binding_energy_eV": {"Si 2p3/2": {"r²SCAN": 108.79, "HSE06": 108.83, "PBEsol": 108.53}, "O 1s": {"r²SCAN": 538.12, "HSE06": 538.09, "PBEsol": 538.08}}, "electronic_permittivity_in_the_slab's_middle_in_r²SCAN": 2.4, "change_of_the_vacuum_level_from_the_clean_face's_in_r²SCAN_eV": 0.59}, "lines": [{"line": "Al 2p3/2", "atom": "Al1", "which_is": "Al in AlCl3, bonded to 3 Cl, and to O of the surface", "atoms_like_it_with_itself": 1, "bond_lengths_ang": {"Cl": [2.1, 2.13, 2.13], "surface O": [1.85]}, "height_over_the_clean_face's_outermost_heavy_atom_ang": 1.7, "binding_energy_eV": {"r²SCAN": 81.01, "HSE06": 80.98, "PBEsol": 80.74}, "shifts": [{"from": "free AlCl3's Al bonded to 3 Cl", "eV": {"r²SCAN": -1.63, "HSE06": -1.66, "PBEsol": -1.66}, "initial-state_part_in_r²SCAN_eV": -0.85, "final-state_part_in_r²SCAN_eV": -0.78}], "in_r²SCAN": {"bader_charge_without_and_with_the_hole_e": [2.41, 2.66], "species'_gain_of_bader_electrons_with_the_hole": 0.14, "correction_for_the_hole's_images_already_included_eV": 2.72}}, {"line": "Cl 2p3/2", "atom": "Cl2", "which_is": "Cl in AlCl3, bonded to Al", "atoms_like_it_with_itself": 1, "bond_lengths_ang": {"Al": [2.1]}, "height_over_the_clean_face's_outermost_heavy_atom_ang": 2.5, "binding_energy_eV": {"r²SCAN": 204.76, "HSE06": 204.75, "PBEsol": 204.77}, "shifts": [{"from": "free AlCl3's Cl bonded to Al", "eV": {"r²SCAN": -1.67, "HSE06": -1.67, "PBEsol": -1.67}, "initial-state_part_in_r²SCAN_eV": -0.98, "final-state_part_in_r²SCAN_eV": -0.69}], "in_r²SCAN": {"bader_charge_without_and_with_the_hole_e": [-0.8, 0.04], "species'_gain_of_bader_electrons_with_the_hole": 0.08, "correction_for_the_hole's_images_already_included_eV": 2.78}}, {"line": "Cl 2p3/2", "atom": "Cl3", "which_is": "Cl in AlCl3, bonded to Al", "atoms_like_it_with_itself": 2, "bond_lengths_ang": {"Al": [2.13]}, "hydrogen_bonds": ["accepted from O, 2.23 Å from the H"], "height_over_the_clean_face's_outermost_heavy_atom_ang": 2.4, "binding_energy_eV": {"r²SCAN": 205.05, "HSE06": 205.04, "PBEsol": 205.06}, "shifts": [{"from": "free AlCl3's Cl bonded to Al", "eV": {"r²SCAN": -1.38, "HSE06": -1.39, "PBEsol": -1.39}, "initial-state_part_in_r²SCAN_eV": -0.62, "final-state_part_in_r²SCAN_eV": -0.76}], "in_r²SCAN": {"bader_charge_without_and_with_the_hole_e": [-0.79, 0.03], "species'_gain_of_bader_electrons_with_the_hole": 0.09, "correction_for_the_hole's_images_already_included_eV": 2.76}}, {"line": "O 1s", "atom": "O4", "which_is": "surface O bonded to H and Si, and to Al of the species", "atoms_like_it_with_itself": 1, "bond_lengths_ang": {"H": [1.04], "Si": [1.66], "species Al": [1.85]}, "hydrogen_bonds": ["donated to O, 1.46 Å from the H"], "height_over_the_clean_face's_outermost_heavy_atom_ang": -0.1, "binding_energy_eV": {"r²SCAN": 539.44, "HSE06": 539.43, "PBEsol": 539.33}, "shifts": [{"from": "the substrate's own line", "eV": {"r²SCAN": 1.32, "HSE06": 1.34, "PBEsol": 1.26}, "initial-state_part_in_r²SCAN_eV": 1.21, "final-state_part_in_r²SCAN_eV": 0.11}], "in_r²SCAN": {"bader_charge_without_and_with_the_hole_e": [-1.58, -0.92], "correction_for_the_hole's_images_already_included_eV": 2.52}}], "agreement_of_the_functionals": {"shifts_whose_sign_they_agree_on": 4, "shifts_whose_sign_they_disagree_on": 0, "their_mean_span": "0.03 eV, or 2% of the shifts' mean size"}, "clean_face's_top_atoms'_binding_energies_in_r²SCAN_eV": ["O bonded to H and Si, 0.0 Å deep: 538.27", "O bonded to H and Si, 0.3 Å deep: 538.90", "O bonded to 2 Si, 1.1 Å deep: 538.25", "O bonded to 2 Si, 1.6 Å deep: 538.41", "O bonded to 2 Si, 2.6 Å deep: 538.11"], "structure": {"about": "In Å, with z along the outward normal. The atoms with lines are numbered, and the rest of the species and the slab's nearest atoms follow.", "cell_ang": [[11.121, 0.0, 0.0], [0.937, 11.766, 0.0], [0.0, 0.0, 22.0]], "atoms": ["Al1 0.00 0.00 0.00", "Cl2 -1.47 1.28 0.79", "Cl3 1.99 0.44 0.61", "O4 -0.01 0.43 -1.80", "Cl -0.51 -2.07 0.05", "H -0.32 1.41 -1.96", "Si 0.15 -0.49 -3.17", "H 3.06 0.77 -1.31", "H 0.36 -3.72 -1.36", "O -0.76 2.79 -2.15", "O 0.71 0.50 -4.30", "O 1.20 -1.65 -2.85", "O -1.28 -1.15 -3.54", "H -1.61 2.93 -1.69", "O 3.52 0.48 -2.12", "O -2.99 0.69 -2.92", "H -2.81 -3.43 -1.72", "O 0.88 -4.16 -2.05", "Si -2.86 -0.86 -3.33", "O -2.50 -4.36 -1.69", "H 4.21 -1.06 -1.74"]}, "run_times": ["the ground state of a slab in VASP, in PBEsol and then r²SCAN and then HSE06, with its answer to a field (124 atoms): 947 s on 16 vCPUs (AMD EPYC).", "a core hole of a slab in VASP, in PBEsol and then r²SCAN and then HSE06, 4 runs (124 atoms): 433 to 795 s each on 16 vCPUs (AMD EPYC)."]}